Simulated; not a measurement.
{"formula": "FeCo2Ge2", "space_group": "Pmma", "property": "vacancy", "of": {"defect": "Ge vacancy", "site": ["Ge", "2f", 0.25, 0.5, 0.8044], "ends_as": "Co on Ge's site beside a vacancy of Co", "charge": 0}, "method": {"name": "r²SCAN supercell, relaxed in a fixed cell", "program": "dft", "known_error": "In 25 pure metals the vacancy's energy was 0.3 eV from the measured one on average and up to 1.1 eV off; no alloy or metallic compound was checked, and of magnetic compounds only two oxides, whose O vacancies were 0.3 and 0.9 eV too high."}, "notes": ["It is in a ferromagnetic supercell of 80 atoms that repeats every 10.1 Å.", "An element's sites are numbered in the order in which the structure lists them.", "The remaining notes are on the crystal's structure and ground state.", "r²SCAN puts the magnetic metals Cr, Fe and Co too low in energy beside many of their compounds, so one that has been made can seem unstable, most of all where that element is among its competing phases.", "r²SCAN can give a metal moments that are too large, or that the real one lacks, and can choose the wrong order."], "caution": "Some of these results are doubtful; see the notes after them.", "structure": {"cell": {"a": 4.974, "b": 3.788, "c": 6.719}, "sites": [["Fe", "2a", 0, 0, 0], ["Co", "2d", 0, 0.5, 0.5], ["Co", "2f", 0.25, 0.5, 0.165], ["Ge", "2e", 0.25, 0, 0.3828], ["Ge", "2f", 0.25, 0.5, 0.8044]], "relaxed_in": "r²SCAN", "starting_structure": "a calculated one from the Alexandria database"}, "values": {"formation_energy_with_its_atom_put_in_its_element_eV": 1.75, "the_same_with_no_atom_moved_eV": 2.49, "element_as": "Ge (space group Fd-3m)", "change_of_net_moment_muB": 4.4}, "ground_state": {"method": "r²SCAN", "program": "dft", "energy_above_hull_meV_per_atom": 110, "magnetic_order": "ferromagnetic", "kind_of_order_is_decided_in_this_method": false}, "notes_on_the_results": {"notes": ["Of the sites that DFT relaxed, the cheapest is Ge2.", "Relaxing moves the nearest atoms: 5 Co by between 2.28 Å inwards and 0.11 Å outwards; 4 Fe by between 0.09 Å inwards and 0.03 Å outwards. One Co atom moves into the empty site and leaves its own, so the defect is an antisite beside a vacancy of Co. The distances that shorten by 0.4 Å or more, to under 3.6 Å, are 1 Co–Co from 4.64 to 2.42 Å, 2 Co–Fe from 4.59 to 2.50 Å, 1 Co–Co from 4.36 to 2.51 Å, 2 Co–Fe from 3.86 to 2.71 Å, 2 Co–Ge from 4.26 to 3.23 Å and 1 Co–Ge from 5.98 to 3.55 Å.", "The vacancy is set against the supercell relaxed without it, which lies 0.15 eV under the undistorted crystal. A learned potential (PET-OMat) gave DFT its first guesses. It also pushed the atoms around this vacancy to look for other minima, and the lowest that it reached in that way led DFT to the form that counts. Such a search can miss a still lower one. Also relaxed: Ge1 from a pushed guess, 0.25 eV higher (its largest move is Co's 2.17 Å and its shortest new contact is Co–Co at 2.42 Å); Ge2 from its first guess, 0.43 eV higher (its largest move is Co's 0.20 Å); Ge1 from its first guess, 0.63 eV higher (its largest move is Co's 0.11 Å). That comparison is only on the relaxation's coarser k-points.", "The crystal lies above a mixture that has elemental Ge, so Ge's chemical potential in it may be above the element's, which would raise the energy by as much.", "The remaining notes are on the crystal's structure and ground state.", "The magnetic order is undecided, since the lowest states are too close to rank with confidence."]}, "run_times": {"this_property": ["The learned potential PET-OMat, relaxations of a supercell with a vacancy (79 atoms, 2 defect positions): 88 s on 16 vCPUs (AMD EPYC).", "r²SCAN relaxation in a fixed cell, 5 runs (16 k-points, spin-polarised): from 5.2 min (80 atoms, 8 steps) to 11 min (79 atoms, 11 steps) on 16 vCPUs (Intel Xeon), summing to 35 min.", "r²SCAN single point, 5 runs (spin-polarised): from 29 s (10 atoms, 1,152 k-points) to 21 min (80 atoms, 144 k-points) on 16 vCPUs (Intel Xeon), summing to 54 min.", "r²SCAN single point (10 atoms, 128 k-points, spin-polarised): 19 s on 4 vCPUs (Intel Xeon).", "Together these used 24 vCPU-hours.", "Its runs, timed or not, include those on the perfect crystal, but not any shared ones behind its element's energy."]}}